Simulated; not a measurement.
{"series": "C (between the sites) paired with another guest in Ir", "what_changes": "the other guest", "about": "These values are gathered from the members' own records, and the series may have further members that aren't given here. A pair of members is compared in the methods that have both. The methods disagree on it if two put it in opposite orders, each by more than any stated margin, and it's otherwise too close to tell if one is within that margin. Signs are counted likewise. A percentage is null where the mean size is within the margin. Agreement between methods doesn't show that they're right.", "quantities": [{"quantity": "the greatest binding energy among the forms calculated, positive where the two attract, in eV", "methods_and_checks": ["Plane-wave PAW DFT in VASP 6.6.1, at 0 K and with no zero-point energy, in one periodic supercell of the ideal crystal. The learned potential PET-MAD proposed starts, and r²SCAN relaxed them. PBEsol and RPBE are single points on those structures, scaled to each one's own volume, and might themselves prefer others. All three share r²SCAN's corrections for a denser k-mesh and for elastic images. Against five measured pairs of substitutional metals in Cu and Ag, r²SCAN's mean error is 0.03 eV (29%), and it missed our mark on their differences, so close members may be out of order. It binds six measured pairs with interstitial guests in Nb and Ta 8 to 80% too weakly, which met our mark for two interstitials, and missed it for an interstitial with a substitutional guest. Compounds haven't been checked. In three tests in Al and Cu, a larger cell moved r²SCAN's values by 0.001 to 0.08 eV (2 to 60%)."], "members": [{"member": "Al (in place of Ir)", "note": "r²SCAN's are 3.40 Å apart. Its own record lists doubts.", "r²SCAN": 0.172, "PBEsol": 0.17, "RPBE": 0.166}, {"member": "C (between the sites)", "note": "r²SCAN's are 4.71 Å apart. Its own record lists doubts.", "r²SCAN": -0.038, "PBEsol": -0.037, "RPBE": -0.034}, {"member": "Cu (in place of Ir)", "note": "r²SCAN's are 2.04 Å apart.", "r²SCAN": 0.429, "PBEsol": 0.389, "RPBE": 0.342}, {"member": "F (off-centre in a vacancy of Ir)", "note": "r²SCAN's are 1.36 Å apart. Its own record lists doubts.", "r²SCAN": 1.458, "PBEsol": 1.472, "RPBE": 1.226}, {"member": "H (between the sites)", "note": "r²SCAN's are 4.70 Å apart.", "r²SCAN": -0.019, "PBEsol": -0.018, "RPBE": -0.018}, {"member": "Mn (in place of Ir)", "note": "r²SCAN's are 2.05 Å apart. Its own record lists doubts.", "r²SCAN": 0.311, "PBEsol": 0.38, "RPBE": 0.301}, {"member": "N (between the sites)", "note": "r²SCAN's are 4.19 Å apart. Its own record lists doubts.", "r²SCAN": 0.053, "PBEsol": 0.049, "RPBE": 0.047}, {"member": "O (off-centre in a vacancy of Ir)", "note": "r²SCAN's are 1.30 Å apart. Its own record lists doubts.", "r²SCAN": 1.238, "PBEsol": 1.383, "RPBE": 1.088}, {"member": "Ti (in place of Ir)", "note": "r²SCAN's are 2.14 Å apart. Its own record lists doubts.", "r²SCAN": 0.311, "PBEsol": 0.31, "RPBE": 0.275}], "agreement": {"margin": 0.02, "all methods": {"on_each_member's_sign": {"agree": 8, "disagree": 0, "too_close_to_tell": 1}, "on_each_pair's_order": {"agree": 33, "disagree": 0, "too_close_to_tell": 3}}, "PBEsol against r²SCAN": {"on_each_member's_sign": {"agree": 8, "disagree": 0, "too_close_to_tell": 1}, "on_each_pair's_order": {"agree": 33, "disagree": 0, "too_close_to_tell": 3}, "mean_difference": 0.0203, "mean_absolute_difference_as_percent_of_the_mean_size": 6.9, "mean_absolute_difference_in_changes_between_members_as_percent_of_their_mean_size": 9.3}, "RPBE against r²SCAN": {"on_each_member's_sign": {"agree": 8, "disagree": 0, "too_close_to_tell": 1}, "on_each_pair's_order": {"agree": 34, "disagree": 0, "too_close_to_tell": 2}, "mean_difference": -0.058, "mean_absolute_difference_as_percent_of_the_mean_size": 13.2, "mean_absolute_difference_in_changes_between_members_as_percent_of_their_mean_size": 14.9}}}, {"quantity": "the binding energy of the closest form calculated (r²SCAN's lowest of any within 0.15 Å of the least distance), positive where the two attract, in eV", "methods_and_checks": ["Plane-wave PAW DFT in VASP 6.6.1, at 0 K and with no zero-point energy, in one periodic supercell of the ideal crystal. The learned potential PET-MAD proposed starts, and r²SCAN relaxed them. PBEsol and RPBE are single points on those structures, scaled to each one's own volume, and might themselves prefer others. All three share r²SCAN's corrections for a denser k-mesh and for elastic images. Against five measured pairs of substitutional metals in Cu and Ag, r²SCAN's mean error is 0.03 eV (29%), and it missed our mark on their differences, so close members may be out of order. It binds six measured pairs with interstitial guests in Nb and Ta 8 to 80% too weakly, which met our mark for two interstitials, and missed it for an interstitial with a substitutional guest. Compounds haven't been checked. In three tests in Al and Cu, a larger cell moved r²SCAN's values by 0.001 to 0.08 eV (2 to 60%)."], "members": [{"member": "Al (in place of Ir)", "note": "r²SCAN's are 2.18 Å apart. Its own record lists doubts.", "r²SCAN": 0.035, "PBEsol": 0.019, "RPBE": 0.005}, {"member": "C (between the sites)", "note": "r²SCAN's are 2.85 Å apart. Its own record lists doubts.", "r²SCAN": -0.203, "PBEsol": -0.21, "RPBE": -0.21}, {"member": "Cu (in place of Ir)", "note": "r²SCAN's are 2.04 Å apart.", "r²SCAN": 0.429, "PBEsol": 0.389, "RPBE": 0.342}, {"member": "F (off-centre in a vacancy of Ir)", "note": "r²SCAN's are 1.36 Å apart. Its own record lists doubts.", "r²SCAN": 1.458, "PBEsol": 1.472, "RPBE": 1.226}, {"member": "H (between the sites)", "note": "r²SCAN's are 2.88 Å apart.", "r²SCAN": -0.025, "PBEsol": -0.026, "RPBE": -0.023}, {"member": "Mn (in place of Ir)", "note": "r²SCAN's are 2.05 Å apart. Its own record lists doubts.", "r²SCAN": 0.311, "PBEsol": 0.38, "RPBE": 0.301}, {"member": "N (between the sites)", "note": "r²SCAN's are 2.16 Å apart. Its own record lists doubts.", "r²SCAN": -1.335, "PBEsol": -1.291, "RPBE": -1.249}, {"member": "O (off-centre in a vacancy of Ir)", "note": "r²SCAN's are 1.30 Å apart. Its own record lists doubts.", "r²SCAN": 1.238, "PBEsol": 1.383, "RPBE": 1.088}, {"member": "Ti (in place of Ir)", "note": "r²SCAN's are 2.14 Å apart. Its own record lists doubts.", "r²SCAN": 0.311, "PBEsol": 0.31, "RPBE": 0.275}], "agreement": {"margin": 0.02, "all methods": {"on_each_member's_sign": {"agree": 8, "disagree": 0, "too_close_to_tell": 1}, "on_each_pair's_order": {"agree": 34, "disagree": 0, "too_close_to_tell": 2}}, "PBEsol against r²SCAN": {"on_each_member's_sign": {"agree": 8, "disagree": 0, "too_close_to_tell": 1}, "on_each_pair's_order": {"agree": 34, "disagree": 0, "too_close_to_tell": 2}, "mean_difference": 0.023, "mean_absolute_difference_as_percent_of_the_mean_size": 6.3, "mean_absolute_difference_in_changes_between_members_as_percent_of_their_mean_size": 6.7}, "RPBE against r²SCAN": {"on_each_member's_sign": {"agree": 8, "disagree": 0, "too_close_to_tell": 1}, "on_each_pair's_order": {"agree": 35, "disagree": 0, "too_close_to_tell": 1}, "mean_difference": -0.0516, "mean_absolute_difference_as_percent_of_the_mean_size": 12.0, "mean_absolute_difference_in_changes_between_members_as_percent_of_their_mean_size": 11.5}}}]}